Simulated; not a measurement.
{"formula": "La2CuMnO6", "space_group": "C2/m", "property": "band gap", "method": {"name": "HSE06, without phonons or spin–orbit coupling", "program": "dft", "known_error": "In our tests on 44 magnetic insulators of 3d metals, HSE06 missed the measured gap, mostly an edge of absorption, by 0.7 eV on average, and was usually too wide."}, "notes": ["Whether the gap is direct is judged in the zone of the magnetic cell, which is twice as large as the crystal's primitive cell and folds its bands.", "HSE06 can hold up moments and open a false gap in a compound that is really a metal, as many with one d electron or a mixed valence are.", "Excitations within a partly filled d shell can absorb light far below this gap.", "The remaining notes are on the crystal's structure and ground state.", "r²SCAN+U can choose the wrong magnetic order, or give one to a crystal that really has none."], "structure": {"cell": {"a": 9.728, "b": 5.364, "c": 5.434, "beta": 123.65}, "sites": [["La", "4i", 0.2514, 0, 0.7604], ["Cu", "2a", 0, 0, 0], ["Mn", "2d", 0, 0.5, 0.5], ["O", "4i", 0.2716, 0, 0.3449], ["O", "8j", 0.0422, 0.2522, 0.7885]], "relaxed_in": "r²SCAN+U (U = 1.7 eV on Mn)", "starting_structure": "a calculated one from the Alexandria database"}, "values": {"band_gap_eV": 2.62, "gap_type": "indirect", "least_direct_gap_eV": 3.0, "sizes_of_the_largest_moments_within_atomic_spheres_μB": {"Mn": 2.68, "Cu": 0.75}}, "ground_state": {"method": "r²SCAN+U", "program": "dft", "energy_above_hull_meV_per_atom": 0, "band_gap_eV": 0.38, "magnetic_order": "antiferromagnetic"}, "notes_on_the_results": {"notes": ["The remaining notes are on the crystal's structure and ground state.", "The crystal's relaxation began in space group R-3 with 10 atoms in the primitive cell, and didn't keep that symmetry."]}, "run_times": {"this_property": ["HSE06 single point with band energies (20 atoms, 32 k-points, bands at 1 k-point, spin-polarised): 53 s on 16 vCPUs (AMD EPYC)."]}}